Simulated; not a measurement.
{"film": "amorphous Ga₂O₃", "defect": "an added O₂ molecule", "series": "O₂ molecules in amorphous Ga₂O₃, from site to site", "method": "Plane-wave PAW DFT in our DFT code, at the one k-point (¼, ¼, ¼) and at the film's own fixed lattice. r²SCAN found the structures, with the middle of a smooth cutoff at 330 eV in the searches and then at 540 eV. HSE06, DD-PBE0 and HISS are single points at those structures, at 510 eV. DD-PBE0 has 1/ε∞ = 0.307 of exact exchange, by the film's calculated ε∞, and HISS is a double range-separated hybrid. An even number of electrons was relaxed without spin, and then tested for a lower magnetic state in r²SCAN, but not in the hybrids. \"HSE06, relaxed\" is no single point, but has each structure converged again in HSE06. At each charge DFT relaxed starting structures about the site. Where a first round of those gave a form of the wanted sort, with an even number of electrons, a learned potential proposed more. The lowest form of that sort was taken, which needn't be the lowest in the cell. Where hops were searched, it then settled, step by step, into any lower minimum that it reaches with its charge kept, either over less than 0.2 eV or, if that minimum is no hop away, by a way no higher than its lowest hop. The film wasn't annealed about it. The two added O stay bonded: as a molecule at 0, a superoxide at −1 and a peroxide at −2. Unlike other even forms, the molecule was relaxed with spin, as a triplet, and has to keep at least 1.4 of its spin of 2 on its own atoms. Two separate added O may lie lower, and so may the charge −4, as two oxide ions. The first starts lay within about 3.5 Å of the chosen O, and were followed wherever they relaxed to. No dispersion correction was added, which would lower a molecule's energy in the film. Its turning and rattling are treated as harmonic vibrations, which is crude in a wide void. A formation energy has the Fermi level at the same method's conduction edge, counts O from ½O₂ at rest, and has Kumagai and Oba's correction for a charge's images. A level (q/q′) is the Fermi level at which those charges' lowest forms tie. Unless they say otherwise, levels are counted from the same method's conduction edge in the perfect cell, with its atoms at rest, so a positive one is in the band. The valence edge is that cell's highest filled level, and a level under it means that the holes would rather be in the band. Two charges' forms may lie at different places, and what is calculated from both then includes the energy of that move. The edges are from a 2×2×2 mesh through Γ. Electrons that spread over more than a quarter of the atoms are the band's, and give no value. Atoms' charges and spins, lengths and harmonic wavenumbers are r²SCAN's, the last with all but the defect's own atoms held. A free energy adds the ideal gases, those atoms' modes and an O₂'s spin states, less the chosen O's three modes for each O of the film that those atoms include or replace, and no other change in the film's vibrations or edges. To see whether the glass itself had relaxed, each of r²SCAN's forms was undone and relaxed, which can miss a gain. A form one hop away wasn't, and may include one. It's the end of a hop that was recorded, and others may end lower. In, Ga and Zn count as bonded to O, F or N within 2.65, 2.35 and 2.5 Å, and to Cl within 0.35 more. Two anions are bonded within 2.1 Å, or 2.3 with Cl. A metal's count of O leaves out an added O₂. Its bond to O is broken or made if it passes that length by 0.15 Å on both sides. Coordinates are in Å from the middle of the defect's anions, or from the O that has most of a lone hole, as are a form's distances to the chosen site and to other forms. The film's change leaves out any atom that is added or taken out, with its bonds.", "film's_making": "The film is modelled by 8 cubic, periodic and stoichiometric cells of 180 atoms, with no surface and no hydrogen of their own. A learned potential cooled each from a melt, at 10 K/ps from 1,900 to 700 K, at no pressure. r²SCAN relaxed the cells to zero pressure, though a cube keeps a shear stress of about 1 GPa, and aged them: it put a vacancy (neutral, and +2) or a proton at each O, or a hydride beside each metal atom, relaxed, undid that and relaxed again, and kept any form that was over 0.04 eV lower with no O–O or metal–metal bond. A wider search can still find lower ones. A sputtered or ALD film isn't made so, and its structure may differ.", "known_errors": "At 30 sites of ten such defects in three compositions, r²SCAN's search was repeated with up to twice the starts and other random shakes. Of their 55 forms, 51 kept their energy within 0.05 eV. The other four differed by 0.3 to 0.5 eV (20 to 35% of r²SCAN's mean gap), two each way, so a search can miss a lower form. In cells four times as large, relaxed again in r²SCAN at the lower cutoff and with no new search, 55 formation energies moved by 0.13 eV, and 39 levels by 0.12 (root mean squares; both about 9% of that gap). Those of charged added O, of two holes and of two trapped electrons moved by up to 0.5. At the same structures, 16 r²SCAN levels differed in VASP by 0.04 eV, and 47 formation energies by 0.08 (root mean squares; 3 and 6% of that gap). From each method's conduction edge, 27 two-electron levels of added O, and of N, F or Cl in an O's place, lay on average 0.60 eV higher in r²SCAN than in the RPA with G₀W₀'s edge, and 0.42 higher in HSE06 (20 and 14% of G₀W₀'s gap). DD-PBE0's and HISS's differed from the RPA's by 2 and 4% of it (root mean squares).", "lab_check": "No energy or level of this defect in an amorphous film was compared with a measurement, so those and their trends with composition are unchecked. We found no sound measured energy of a peroxide of In, Ga or Zn. In crystals, the enthalpies of making Li₂O₂, SrO₂ and BaO₂ from their metals' oxides and O₂ were compared with measured ones, at 298 K and with r²SCAN's harmonic modes. HSE06's were too high by 0.29 eV for each added O (a root mean square; 49% of their size), which misses our bar of 0.2 eV, DD-PBE0's by 49%, HISS's by 41% and r²SCAN's by 27%. HSE06's changes between metals were off by 17% of the measured changes, within our bar of 50%. HSE06's gap of amorphous InGaZnO₄ is 21% under measured ones, and DD-PBE0's and HISS's are 8 to 9% over.", "cell": {"atoms": "Ga72 O108", "side_Å": 12.95, "film's_density_g/cm³": 5.26}, "site": "cell 1, site 133, an O that was chosen beside its cell's widest void", "cell's_gap_eV": {"r²SCAN": 2.5, "HSE06": 3.66, "DD-PBE0": 4.97, "HISS": 4.72, "HSE06, relaxed": 3.69}, "calculated_static_permittivity_in_the_correction": 11.1, "charges": [{"charge": "0", "starting_structures": "28", "it_is": "a triplet O₂ molecule", "bonds": ["O–O at 1.205 Å"], "its_anions": [{"atom": "O", "its_metals_(and_how_many_O_each_has)": "none", "Bader_charge_e": -0.02, "spin": 0.98}, {"atom": "O", "its_metals_(and_how_many_O_each_has)": "none", "Bader_charge_e": -0.01, "spin": 0.97}], "from_the_chosen_site_Å": 3.14, "film's_change": {"furthest_move": "O by 0.04 Å"}, "atoms_within_3.5_Å_xyz": "O -0.53 0.06 0.29; O 0.53 -0.06 -0.29; O -0.34 -2.89 -0.39; O -2.04 -1.05 -2.12; O -0.53 2.83 1.34; O 1.79 2.55 -0.74; O 0.16 -2.06 2.47", "its_own_atoms'_wavenumbers_cm⁻¹": [1618, 123, 118, 78, 40, 32], "formation_energy_eV": {"r²SCAN": -0.08, "HSE06": 0.14, "DD-PBE0": 0.13, "HISS": 0.1, "HSE06, relaxed": 0.14}, "to_add_for_a_free_energy_eV": {"against": "0.2 bar of O₂", "100 °C": 0.51, "250 °C": 0.69}}, {"charge": "−1", "starting_structures": "14, of which 5 shared their charge with a band, or had another spin on the molecule", "it_is": "a superoxide ion", "bonds": ["O–O at 1.327 Å"], "its_anions": [{"atom": "O", "its_metals_(and_how_many_O_each_has)": "none", "Bader_charge_e": -0.23, "spin": 0.63}, {"atom": "O", "its_metals_(and_how_many_O_each_has)": "Ga at 2.09 Å (4 O), Ga at 2.26 Å (5 O)", "Bader_charge_e": -0.54, "spin": 0.34}], "from_the_chosen_site_Å": 2.56, "film's_change": {"furthest_move": "O by 0.35 Å"}, "atoms_within_3.5_Å_xyz": "O 0.14 -0.15 -0.63; O -0.14 0.15 0.63; Ga -0.32 -1.59 1.77; Ga -1.05 2.22 0.72; O -2.23 1.40 -0.51; O -1.93 -1.72 0.80; O 0.63 2.64 -0.12; Ga -2.74 -0.35 -0.05; O 1.25 -2.40 1.01; O 2.42 0.91 1.74; O 0.07 -0.29 3.23; O -2.14 1.44 2.30", "its_own_atoms'_wavenumbers_cm⁻¹": [1163, 438, 293, 218, 187, 120], "highest_filled_Kohn–Sham_level,_where_it's_over_the_valence_edge_and_lies_at_the_defect,_from_the_conduction_edge_eV": {"r²SCAN": -0.71, "HSE06": -2.0, "DD-PBE0": -3.34, "HISS": -3.16, "HSE06, relaxed": -1.85}, "formation_energy_eV": {"r²SCAN": -0.1, "HSE06": -0.02, "DD-PBE0": -0.58, "HISS": -0.56, "HSE06, relaxed": -0.05}, "of_which_the_images'_correction_in_r²SCAN_eV": 0.12, "to_add_for_a_free_energy_eV": {"against": "0.2 bar of O₂", "100 °C": 0.69}}, {"charge": "−2", "starting_structures": "40", "it_is": "a peroxide ion", "bonds": ["O–O at 1.467 Å"], "its_anions": [{"atom": "O", "its_metals_(and_how_many_O_each_has)": "Ga at 1.90 Å (4 O), Ga at 2.22 Å (4 O)", "Bader_charge_e": -0.68}, {"atom": "O", "its_metals_(and_how_many_O_each_has)": "Ga at 2.01 Å (5 O), Ga at 2.21 Å (4 O), Ga at 2.29 Å (4 O)", "Bader_charge_e": -0.74}], "from_the_chosen_site_Å": 3.08, "film's_change": {"furthest_move": "O by 1.00 Å", "move_over_0.5_Å": "2 O and 1 Ga", "bonds_broken": "1 Ga–O", "bonds_made": "2 Ga–O"}, "atoms_within_3.5_Å_xyz": "O 0.62 -0.39 -0.07; O -0.62 0.39 0.07; Ga 0.06 -2.20 0.06; Ga -0.70 2.27 -0.64; O 0.15 -0.24 2.52; Ga 1.87 -0.13 1.76; O -1.55 -1.88 -0.81; Ga -2.22 -0.30 -1.30; Ga -0.58 1.44 2.10; O 0.41 2.65 1.00; O 2.81 0.98 0.44; O -1.82 1.45 -1.92; O 1.01 2.47 -1.53; O -2.04 2.02 1.15; O 1.83 -2.60 -0.63; O -0.45 -2.88 1.72; Ga 2.12 2.71 -0.01", "its_own_atoms'_wavenumbers_cm⁻¹": [894, 548, 467, 401, 292, 274], "highest_filled_Kohn–Sham_level,_where_it's_over_the_valence_edge_and_lies_at_the_defect,_from_the_conduction_edge_eV": {"r²SCAN": -1.47, "HSE06": -2.64, "DD-PBE0": -3.94, "HISS": -3.67, "HSE06, relaxed": -2.48}, "formation_energy_eV": {"r²SCAN": -0.75, "HSE06": -0.82, "DD-PBE0": -1.93, "HISS": -1.78, "HSE06, relaxed": -0.87}, "of_which_the_images'_correction_in_r²SCAN_eV": 0.49, "to_add_for_a_free_energy_eV": {"against": "0.2 bar of O₂", "100 °C": 0.79}}], "between_the_charges'_forms_in_r²SCAN_Å": {"0 and −1": 1.9, "0 and −2": 3.3, "−1 and −2": 1.4}, "levels_from_the_conduction_edge_eV": {"(0/−2)": {"r²SCAN": -0.34, "HSE06": -0.48, "DD-PBE0": -1.03, "HISS": -0.94, "HSE06, relaxed": -0.5}, "(0/−1)": {"r²SCAN": -0.02, "HSE06": -0.16, "DD-PBE0": -0.71, "HISS": -0.66, "HSE06, relaxed": -0.18}, "(−1/−2)": {"r²SCAN": -0.65, "HSE06": -0.79, "DD-PBE0": -1.35, "HISS": -1.22, "HSE06, relaxed": -0.83}}, "correlation_energy_U,_the_second_electron's_level_less_the_first's_eV": {"r²SCAN": -0.62, "HSE06": -0.63, "DD-PBE0": -0.63, "HISS": -0.56, "HSE06, relaxed": -0.64}, "stablest_of_these_charges_at_the_conduction_edge,_before_any_hop": {"r²SCAN": "−2", "HSE06": "−2", "DD-PBE0": "−2", "HISS": "−2", "HSE06, relaxed": "−2"}, "those_methods_agree_on_it": true, "note_on_the_runs": "A run of rough relaxations has up to four, with the time of all and the steps of the longest.", "run_times": ["rough r²SCAN relaxations of a search, in our DFT code, 7 runs (182 atoms): 775 to 2,724 s each on 8 vCPUs (Intel Xeon).", "rough r²SCAN relaxations of a search, in our DFT code, 27 runs (180 to 182 atoms): 80 to 1,553 s each on 4 vCPUs (AMD EPYC, Intel Xeon).", "relaxations with a learned potential, and not DFT, 2 runs (182 atoms): 9 s each on one shared H100.", "r²SCAN relaxation and single point, in our DFT code (182 atoms): 1,232 s on 16 vCPUs (Intel Xeon).", "single points in HSE06, DD-PBE0, HISS, with the search for lower states, in our DFT code, 3 runs (182 atoms): 54 to 155 s each on one H100.", "HSE06 relaxation and single point, in our DFT code, 3 runs (182 atoms): 23 to 80 s each on one H100.", "r²SCAN force constants by finite differences, in our DFT code, 4 runs (180 to 182 atoms): 317 to 2,192 s each on 8 vCPUs (Intel Xeon).", "r²SCAN relaxation and single point, in our DFT code, 2 runs (182 atoms): 444 to 515 s each on 8 vCPUs (Intel Xeon).", "the molecule O₂ in each method, in our DFT code (2 atoms): 46 s on one H200.", "rough r²SCAN relaxations of a search, in our DFT code (180 atoms): 8 s on one H200.", "r²SCAN relaxation and single point, in our DFT code (180 atoms): 22 s on one H200.", "single points in HSE06, DD-PBE0, HISS, with the search for lower states, in our DFT code (180 atoms): 41 s on one H200.", "HSE06 relaxation and single point, in our DFT code (180 atoms): 21 s on one H200.", "single points in r²SCAN, HSE06, DD-PBE0, HISS, with the search for lower states, in our DFT code (180 atoms): 126 s on one H200.", "single points in HSE06, with the search for lower states, in our DFT code (180 atoms): 99 s on one H200."]}